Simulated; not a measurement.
{"formula": "YbB2O4Cl", "space_group": "P-1", "property": "magnetic ground state among collinear orders", "method": {"name": "r²SCAN", "program": "dft", "known_error": "On compounds of Ce, Yb and the actinides in our tests, it told rightly whether a magnet has a net moment or is an antiferromagnet in 29 of 41, and gave moments to 30 of 43 that have no magnetic order. Its competing phases and elements may have used any of our builds. Put on one zero, their energies agreed within 0.13 meV per atom in nine of ten, but about one magnetic run in fifty ended in another state."}, "notes": ["The moments are spins alone, and a site's is that within a sphere whose radius is about 0.4 of its atom's shortest bond.", "The values with spin–orbit coupling rest on a further run, with no atom moved and the spins started along c. All the others leave it out.", "r²SCAN binds trivalent Yb too weakly, by about 0.6 eV for each Yb atom beyond its usual error, and divalent YbCl₂ by 0.4, in our tests against measurement. It also puts Yb's filled 4f levels too high, which narrows the gap of a compound of divalent Yb or closes it.", "Beside the open 4f shell of trivalent Ce, Eu or Yb, the gap in r²SCAN usually opens at the 4f levels, and was 4 to 8 times too narrow in our tests on five oxides."], "caution": "Some of these results are doubtful; see the notes after them.", "structure": {"cell": {"a": 4.226, "b": 6.25, "c": 7.928, "alpha": 83.53, "beta": 86.89, "gamma": 76.43}, "sites": [["Yb", "2i", 0.0809, 0.0687, 0.2139], ["B", "2i", 0.189, 0.346, 0.851], ["B", "2i", 0.3865, 0.44, 0.1984], ["O", "2i", 0.0523, 0.4619, 0.1821], ["O", "2i", 0.1329, 0.1567, 0.9291], ["O", "2i", 0.4433, 0.7692, 0.7858], ["O", "2i", 0.5065, 0.3658, 0.8173], ["Cl", "2i", 0.0902, 0.2138, 0.5383]], "relaxed_in": "r²SCAN", "starting_structure": "a guess, made by putting other elements into another crystal's structure, and relaxing or resizing it with learned potentials"}, "values": {"magnetic_order": "ferromagnetic", "kind_of_order_is_decided_in_this_method": false, "net_moment_μB_per_formula_unit": 1.0, "magnetisation_T": 0.12, "site_moments_μB": {"Yb": 0.9, "Cl": 0.06}, "with_spin_orbit": {"sizes_of_spin_moments_μB": {"Yb": 0.83}, "net_spin_moment_μB_per_formula_unit": 0.91}, "without_it_on_the_same_k_points": {"sizes_of_spin_moments_μB": {"Yb": 0.9}, "net_spin_moment_μB_per_formula_unit": 1.0}, "list_of_orders": [{"order": "spins opposed in all of the Yb–Yb pairs at 3.73 Å, none at 4.23 Å and all at 5.95 Å", "energy_meV_per_magnetic_atom": 0.0}, {"order": "parallel spins", "energy_meV_per_magnetic_atom": 0}, {"order": "spins opposed in all of the Yb–Yb pairs at 3.73 Å, none at 4.23 Å and none at 5.95 Å", "energy_meV_per_magnetic_atom": 0.1}, {"order": "spins opposed in none of the Yb–Yb pairs at 3.73 Å, none at 4.23 Å and all at 5.95 Å", "energy_meV_per_magnetic_atom": 0.1}]}, "ground_state": {"method": "r²SCAN", "program": "dft", "energy_above_hull_meV_per_atom": 38}, "notes_on_the_results": {"notes": ["By their coarse meshes of k-points, the list's energies can be several meV off.", "The lowest orders that were compared lie within 1 meV per magnetic atom of each other, so in this method the crystal would order only below about 10 K, if at all, unless other pairs of spins couple more strongly.", "The magnetic order is undecided, since the lowest states are too close to rank with confidence. One of them has opposed spins and no net moment, and the values are for another.", "This is the lowest state found from 17 collinear starts. The list's distances and energies, per Yb, are from rougher runs with fewer k-points, on the structure relaxed from parallel spins. With the full k-points, and relaxed only where that promised a gain, the best other state lies within 0.1 meV per Yb of it. In the rougher runs, an opposed order at +0.4 meV per Yb has a gap in r²SCAN that is 0.08 eV wider than parallel spins'. The list leaves out further states, from +0.3 up."]}}